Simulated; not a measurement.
{"formula": "Rb2Cd2(SO4)3", "space_group": "P2_13", "property": "lattice thermal conductivity", "of": {"temperature_K": 600}, "method": {"name": "the phonons' Boltzmann equation with three-phonon, four-phonon and isotope scattering, and wave-like tunnelling between branches, on forces from r²SCAN", "program": "The DFT code, phono3py 4.13 and FourPhonon 1.3, with our own scripts for the force constants", "known_error": "In our tests near 300 K, some in PBEsol, crystals that were too anharmonic for this method or had imaginary modes came out at 0.3 to 4 times the measured value."}, "notes": ["An element's sites are numbered in the order in which the structure lists them.", "Wavevectors q are in the reciprocal axes of the conventional cell.", "The remaining notes are on the crystal's structure and ground state.", "The gap in r²SCAN is typically 20 to 30% too narrow, by our tests."], "caution": "Some of these results are doubtful; see the notes after them.", "values": {"conductivity_W_per_m_K": null}, "structure": {"cell": {"a": 10.402}, "sites": [["Rb", "4a", 0.0653, 0.0653, 0.0653], ["Rb", "4a", 0.3047, 0.3047, 0.3047], ["Cd", "4a", 0.5836, 0.5836, 0.5836], ["Cd", "4a", 0.8356, 0.8356, 0.8356], ["S", "12b", 0.0242, 0.7364, 0.1267], ["O", "12b", 0.0075, 0.599, 0.156], ["O", "12b", -0.0037, 0.8115, 0.2449], ["O", "12b", 0.0259, 0.9344, 0.78], ["O", "12b", 0.0827, 0.1579, 0.7614]], "relaxed_in": "r²SCAN", "starting_structure": "a measured one from the Crystallography Open Database"}, "ground_state": {"method": "r²SCAN", "program": "dft", "energy_above_hull_meV_per_atom": 0, "magnetic_order": "none"}, "notes_on_the_results": {"notes": ["The conductivity isn't settled, since at 600 K the calculated widths of its phonons are on average 63.1% of their frequencies, counting none as over 100%, and we trust this perturbation theory only up to 8%. Without four-phonon scattering, whose calculated rates are unsure once they are so high, the mean width would be 36.0%. The fitted force constants give no imaginary phonon.", "The solution itself came to 1.54 W/(m K), as a mean over directions. That and the figures below may be far off, and count as no values. In our tests, crystals that were too anharmonic mostly came out at 0.4 to 0.9 times their measured conductivities, but CuI at 4 times. The force constants were fitted to the forces in 24 randomly displaced supercells, with Born charges found by perturbation theory with r²SCAN.", "The heat capacity is 2.44 MJ/(m³ K). In displacements as large as classical thermal motion's, the cubic forces are 20% of the harmonic ones. The strongest bonds set that figure, which says little of a loosely held atom. Over all the modes, most of which carry little heat, the phonons' widths are on average 63.1% of their frequencies, and would be 36.0% without four-phonon scattering. Four-phonon collisions make 52% of the scattering of those that carry the heat.", "Half of the heat is carried by phonons below 194 cm⁻¹, and nine tenths below 623, in a spectrum that reaches 1210 and whose widest gap runs from 632 to 1003. Half is carried by free paths of over 0.03 nm, in modes that hold 9.7% of the heat capacity. Half is carried by phonons that are faster than 0.56 km/s, and half by those that live longer than 0.05 ps. These medians follow whichever modes still carry the heat, so more scattering can raise them.", "By frequency, in steps of 200 cm⁻¹ from zero, the shares of the heat are 52, 25, 7, 9, 0 and 4%, with 2% above 1200. By branch, counted from the lowest at each wavevector, the first 6 carry 2, 2, 0, 1, 2 and 0%, and the other 222 together 92%.", "These are the 8 modes with the largest shares of the heat on this mesh of 125 wavevectors, each with its number of equivalent wavevectors, its frequency, speed and lifetime, and their joint share: branch 5 at q = (2/5, 0, 0), ×6, 28 cm⁻¹, 1.7 km/s, 0.09 ps, 2.2%; branch 120 at q = (2/5, 1/5, 1/5), ×24, 246 cm⁻¹, 1.0 km/s, 0.06 ps, 1.8%; branch 2 at q = (1/5, 0, 0), ×6, 15 cm⁻¹, 2.2 km/s, 0.03 ps, 1.7%; branch 120 at q = (2/5, 2/5, 1/5), ×24, 243 cm⁻¹, 0.88 km/s, 0.07 ps, 1.4%; branch 97 at q = (2/5, 2/5, 1/5), ×24, 187 cm⁻¹, 1.0 km/s, 0.05 ps, 1.4%; branch 119 at q = (2/5, 1/5, 1/5), ×24, 240 cm⁻¹, 0.77 km/s, 0.08 ps, 1.2%; branch 1 at q = (1/5, 0, 0), ×6, 12 cm⁻¹, 1.7 km/s, 0.03 ps, 1.1%; branch 120 at q = (2/5, 1/5, 0), ×12, 247 cm⁻¹, 1.1 km/s, 0.07 ps, 1.0%. The modes nearest Γ also stand for the longer waves that the mesh misses, so their shares, and those of the lowest frequencies, depend on the mesh. The four-phonon rates are sampled at random, so the lifetime and share of a mode that is scattered mostly that way can be far off.", "It would be 1% higher without four-phonon scattering, the same with one isotope of each element, and the same by relaxation times, which treat every collision as resisting the flow. Tunnelling between modes gives 100% of it, or 1.5 W/(m K), which is left out of the shares of the heat above. In grains of 100 nm, whose walls scatter every phonon, it is 1.54 W/(m K), or 100% as much. That includes 1.5 W/(m K) of tunnelling, which was calculated again with the walls' scattering added to the modes' widths. Of the heat in those grains, tunnelling aside, half is carried below 194 cm⁻¹ and nine tenths below 623, and the lowest three branches carry 4%. Tunnelling isn't calculated again for the mean values without four-phonon scattering and with one isotope of each element, but is held at 1.5 W/(m K).", "By the fitted force constants, the lowest optical mode at Γ is 30 cm⁻¹, with 48% of its kinetic energy on O (16% on O3 and 15% on O2), 28% on Cd (16% on Cd2 and 12% on Cd1) and 17% on Rb (11% on Rb2); and the lowest mode of the waves that double the cell, at M, is 15 cm⁻¹, with 62% of its kinetic energy on O (27% on O2 and 16% on O1), 19% on Cd (14% on Cd1) and 17% on Rb (11% on Rb1). Under 40 cm⁻¹ the fit can be off by tens of cm⁻¹, and can hide a weak instability. A mode can be low because its atoms are heavy, so these shares needn't show which atom is held most loosely.", "At 600 K its phonons are strongly damped. Heat then also shifts their frequencies, which is left out, and can change the value by a third or more.", "In its harmonic spectrum, by frozen waves, a mode at Γ or on the zone's boundary is too soft, beside the calculation's noise, to be sure of its frequency or that it's real."]}, "run_times": {"this_property": ["Drawing of randomly displaced supercells: 5 s on 4 vCPUs (AMD EPYC).", "r²SCAN single point, 28 runs: from 21 s (304 atoms, 1 k-point) to 2.5 min (380 atoms, 2 k-points) on 16 vCPUs, summing to 36 min.", "r²SCAN DFPT permittivity and Born charges with their ground state (76 atoms, 3×3×3 k-mesh, further k-points of its own for the field's response): 95 s on 16 vCPUs (Intel Xeon).", "phono3py and FourPhonon, phonon Boltzmann transport with three-phonon scattering and randomly sampled four-phonon processes, after a fit of force constants to given forces (76 atoms, 125 three-phonon q-points): 10 min on 32 vCPUs (AMD EPYC).", "Together these used 16 vCPU-hours."]}}